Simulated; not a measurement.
{"formula": "Pd5AuBi2", "space_group": "Pmma", "property": "plasma frequency and Fermi velocity", "method": {"name": "r²SCAN", "program": "The DFT code and BoltzTraP2 26.3.1", "known_error": "In our tests on 28 metals, its plasma frequencies missed the measured ones by 13% in the median and were mostly too high, most of all in the magnets Fe and FeSn, at 1.7 and 2.6 times the measured."}, "notes": ["BoltzTraP2 interpolated the bands from 2212 irreducible k-points. The sums over the Fermi surface are at 300 K, without spin–orbit coupling. The plasma frequency is Drude's, unscreened. All electrons are taken to have one mean free path λ, which isn't calculated. Correlations that make electrons heavier are left out."], "values": {"plasma_frequency_eV": 4.42, "rms_fermi_velocity_1e5_m_per_s": 5.98, "resistivity_times_mean_free_path_1e-16_ohm_m2": 15.8, "lowest_plasma_frequency_eV": 3.45, "highest_plasma_frequency_eV": 5.1, "resistivity_times_mean_free_path_along_best_axis_1e-16_ohm_m2": 11.9, "resistivity_times_mean_free_path_along_worst_axis_1e-16_ohm_m2": 23.4}, "structure": {"cell": {"a": 9.386, "b": 6.378, "c": 4.767}, "sites": [["Pd", "2a", 0, 0, 0], ["Pd", "4h", 0, 0.246, 0.5], ["Pd", "4k", 0.25, 0.2462, 0.0934], ["Au", "2f", 0.25, 0.5, 0.5764], ["Bi", "2b", 0, 0.5, 0], ["Bi", "2e", 0.25, 0, 0.5924]], "relaxed_in": "r²SCAN", "starting_structure": "a calculated one, made by putting other elements into a structure from the Materials Project or the Crystallography Open Database and relaxing it with the learned potential PET-OMat"}, "ground_state": {"method": "r²SCAN", "program": "dft", "energy_above_hull_meV_per_atom": 24, "magnetic_order": "none"}, "notes_on_the_results": {"notes": ["The plasma frequency is 5.10 eV along b, 4.54 along c and 3.45 along a, with a root mean square of 4.42. On their own k-mesh, these sums have 0.37 states per eV and atom at the Fermi level.", "The resistivity times λ is 11.9 × 10⁻¹⁶ Ω m² along b, 15.9 along c and 23.4 along a, with a harmonic mean of 15.8."]}, "run_times": {"this_property": ["r²SCAN single point with band energies, 13 runs (16 atoms, 144 k-points): from 12 s (bands at 60 k-points) to 90 s (bands at 553 k-points) on 16 vCPUs, summing to 9.2 min.", "BoltzTraP2, band interpolation and Boltzmann transport, 5 runs (16 atoms, 10 bands): from 7 s (60 irreducible k-points) to 43 s (2,212 irreducible k-points) on 4 vCPUs (AMD EPYC), summing to 74 s.", "Together these used 2.5 vCPU-hours."]}}